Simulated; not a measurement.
{"material": "amorphous Si₇₈La₂₂ oxide", "family": "silicate glasses and oxynitrides", "design": {"base": "Si", "second": "La", "second_percent": 22, "third": null, "third_percent": 0, "fourth": null, "fourth_percent": 0, "nitrogen": 0}, "nominal_atomic_percent": {"La": 7.61, "O": 65.4, "Si": 26.99}, "method": "One cell of this glass, which learned potentials quenched from the melt and DFT then relaxed. One cell's values scatter about the glass's. Springs kept the hot anions from pairing. So fast a quench leaves more disorder than a real glass has, and the composition may really crystallise or unmix. VASP then calculated the cells in r²SCAN+rVV10 at one k-point, without spin. A cell counts as relaxed if no force is over 0.15 eV/Å. A learned potential proposes how the ions follow a strain or a field, and directions in which it slides are pinned. That can leave one cell's modulus a fifth too high. The moduli are Voigt's averages, an upper bound. Neighbours are counted within 1.32 times the cation's usual distance to its three nearest anions, and their means are over the cations. The mean bond length averages each kind of bond's median. The formation energy is from the elements' crystals and molecules, whose runs had their own cutoff and k-meshes, with no correction. The electrons' responses are plain r²SCAN's. The spectrum is of independent electrons on a finer mesh, with the empty bands raised by HSE06's shift. Tauc's line is fitted where α is 30,000 to 200,000 per cm, and no gap is given where it ends well below the cells' lowest transitions. The index is at 633 nm, from ε∞ in a finite field, with that spectrum's dispersion.", "check_against_measurements": {"summary": "Against measurements on dense films and bulk glasses of oxides and oxynitrides, this method's mean error, and its root-mean-square error in a change, were: density 1% low and 5% (45 cases); Young's modulus 18% low and 21% (29 cases); index 1% high and 3% (34 cases); dielectric constant κ 3% low and 37% (76 cases); Tauc gap 13% low and 23% (31 cases, and 1 with no value). Over amorphous materials of all sorts, they were 1% high and 2% for 50 bond lengths, and 1% high and 13% for 53 coordination numbers. No formation energy or thermal conductivity was compared.", "properties": {"density": {"bar": "met", "least_change_taken_as_resolved": "12%"}, "Young's modulus": {"bar": "missed, with an error in a change of 21% (23% among films), against a bar of 11% and 64% for predicting no change", "least_change_taken_as_resolved": "26%"}, "refractive index": {"bar": "missed, with an error in a change of 4.1% among films, against a bar of 3.5% and 19% for predicting no change", "least_change_taken_as_resolved": "7%"}, "dielectric constant κ": {"bar": "missed, with an error in a change of 37% (45% among films), against a bar of 15% and 90% for predicting no change", "least_change_taken_as_resolved": "57%"}, "Tauc gap": {"bar": "missed, with an error in a change of 23%, against a bar of 9% and 39% for predicting no change", "least_change_taken_as_resolved": "26%"}, "mean bond length": {"bar": "missed, with an error in a change of 2.7% among films, against a bar of 2% and 22% for predicting no change", "least_change_taken_as_resolved": "4%"}, "mean coordination number": {"bar": "missed, with an error in a change of 13% (15% among films), against a bar of 10% and 69% for predicting no change", "least_change_taken_as_resolved": "17%"}}}, "atoms_in_the_cell": {"La": 8, "O": 66, "Si": 27}, "density_g_per_cm3": 3.357, "youngs_modulus_gpa": 56.37, "mean_coordination": 4.543, "mean_bond_length_angstrom": 1.909, "formation_energy_ev_per_atom": -3.142, "static_dielectric_constant": 7.771, "refractive_index": 1.629, "tauc_gap_ev": 6.537, "bulk_modulus_gpa": 42.113, "shear_modulus_gpa": 22.073, "electronic_dielectric_constant": 2.617, "hse06_gap_between_levels_at_gamma_ev": 5.598, "failures": [], "structure_from_the_learned_potential": {"cubic_cell_side_angstrom": 11.355, "positions_angstrom": {"La": [[8.321, 5.211, 4.813], [2.247, 5.106, 8.42], [11.138, 2.854, 5.896], [3.205, 10.187, 0.664], [5.594, 1.658, 1.542], [10.044, 5.939, 8.097], [7.757, 4.62, 11.035], [10.25, 10.581, 0.371]], "O": [[2.002, 9.092, 2.89], [9.275, 3.911, 9.365], [1.735, 7.655, 0.325], [4.096, 4.645, 4.252], [3.674, 3.446, 6.581], [2.99, 10.763, 4.638], [0.803, 6.792, 9.317], [3.645, 1.992, 4.412], [10.817, 9.44, 2.156], [9.598, 3.412, 3.676], [7.856, 9.742, 6.379], [3.447, 6.77, 7.514], [9.239, 10.595, 8.676], [1.316, 1.126, 3.431], [1.669, 3.702, 4.975], [7.877, 2.556, 1.594], [1.097, 7.344, 6.682], [5.198, 5.441, 1.888], [10.344, 1.424, 2.05], [0.176, 3.12, 10.349], [7.078, 8.809, 3.404], [5.795, 8.455, 5.782], [7.905, 6.932, 6.414], [2.729, 9.395, 7.353], [7.558, 8.655, 10.799], [8.786, 3.5, 6.475], [5.961, 6.566, 4.069], [4.937, 4.209, 8.626], [7.896, 1.063, 5.753], [0.428, 10.484, 8.083], [3.895, 3.226, 1.607], [10.287, 8.59, 7.052], [3.258, 2.782, 9.842], [7.96, 10.308, 1.392], [6.291, 6.293, 10.371], [6.305, 0.094, 3.104], [4.537, 8.862, 3.408], [1.01, 2.915, 1.477], [2.565, 0.31, 8.813], [1.015, 0.252, 0.881], [9.514, 1.377, 10.198], [9.933, 3.854, 1.042], [5.469, 9.942, 0.548], [6.297, 2.995, 6.646], [10.342, 6.34, 5.585], [7.389, 11.247, 10.409], [2.651, 5.685, 1.88], [0.457, 6.993, 2.53], [3.578, 0.391, 2.285], [0.344, 4.464, 7.518], [4.765, 1.568, 8.226], [10.735, 1.971, 7.991], [3.795, 4.989, 10.966], [10.904, 8.795, 10.549], [0.041, 8.638, 4.592], [2.96, 8.089, 5.17], [6.803, 8.214, 8.364], [8.648, 6.605, 9.703], [5.864, 3.207, 10.872], [10.062, 11.069, 6.19], [6.649, 4.126, 3.694], [8.695, 10.69, 3.963], [7.772, 1.544, 8.27], [2.01, 9.287, 9.835], [0.571, 5.329, 0.392], [4.241, 0.588, 10.803]], "Si": [[8.423, 0.509, 9.314], [5.44, 5.125, 3.477], [3.229, 3.476, 4.971], [4.555, 3.784, 10.171], [3.116, 9.244, 4.088], [3.842, 4.77, 1.264], [0.924, 8.063, 10.281], [0.106, 3.791, 0.468], [1.953, 10.222, 8.479], [2.907, 0.747, 3.691], [3.722, 1.24, 9.458], [6.964, 9.995, 0.073], [2.647, 7.882, 6.738], [10.323, 10.167, 7.52], [8.555, 10.953, 5.543], [4.942, 3.009, 7.489], [11.097, 7.713, 5.868], [5.808, 8.182, 4.179], [7.238, 7.428, 9.756], [10.299, 2.64, 9.358], [7.429, 10.359, 2.979], [7.119, 8.287, 6.761], [0.654, 1.394, 1.959], [7.756, 2.287, 6.802], [0.42, 8.556, 3.02], [1.347, 6.407, 1.316], [9.336, 2.772, 2.221]]}}, "structure_relaxed_by_dft": {"cubic_cell_side_angstrom": 11.311, "positions_angstrom": {"La": [[8.278, 5.209, 4.806], [2.247, 5.056, 8.362], [11.092, 2.815, 5.841], [3.189, 10.102, 0.652], [5.577, 1.644, 1.557], [10.002, 5.903, 8.059], [7.728, 4.62, 11.018], [10.2, 10.534, 0.336]], "O": [[1.975, 9.079, 2.869], [9.255, 3.895, 9.354], [1.708, 7.642, 0.346], [4.095, 4.636, 4.24], [3.643, 3.43, 6.553], [2.992, 10.712, 4.648], [0.819, 6.732, 9.286], [3.646, 1.981, 4.39], [10.731, 9.397, 2.134], [9.562, 3.373, 3.686], [7.81, 9.735, 6.357], [3.462, 6.719, 7.457], [9.194, 10.556, 8.656], [1.304, 1.089, 3.439], [1.653, 3.686, 4.923], [7.846, 2.511, 1.594], [1.09, 7.335, 6.672], [5.18, 5.453, 1.865], [10.306, 1.39, 2.05], [0.201, 3.092, 10.315], [7.07, 8.776, 3.379], [5.749, 8.458, 5.749], [7.852, 6.926, 6.387], [2.762, 9.353, 7.314], [7.555, 8.641, 10.759], [8.764, 3.529, 6.487], [5.951, 6.548, 4.056], [4.926, 4.2, 8.589], [7.904, 1.096, 5.713], [0.437, 10.414, 8.053], [3.878, 3.23, 1.61], [10.216, 8.546, 7.034], [3.248, 2.772, 9.805], [7.927, 10.307, 1.386], [6.249, 6.298, 10.375], [6.273, 0.093, 3.133], [4.514, 8.82, 3.364], [1.026, 2.882, 1.487], [2.556, 0.311, 8.764], [1.016, 0.217, 0.872], [9.471, 1.373, 10.172], [9.905, 3.819, 1.059], [5.449, 9.883, 0.574], [6.273, 3.006, 6.591], [10.304, 6.318, 5.544], [7.328, 11.221, 10.363], [2.643, 5.688, 1.905], [0.429, 6.969, 2.549], [3.56, 0.36, 2.276], [0.338, 4.42, 7.474], [4.758, 1.559, 8.184], [10.695, 1.936, 7.959], [3.76, 4.987, 10.918], [10.854, 8.755, 10.466], [0.03, 8.64, 4.588], [2.937, 8.03, 5.123], [6.745, 8.211, 8.34], [8.594, 6.578, 9.654], [5.847, 3.211, 10.844], [10.042, 11.028, 6.169], [6.646, 4.12, 3.632], [8.688, 10.662, 3.941], [7.724, 1.555, 8.234], [2.02, 9.227, 9.788], [0.573, 5.304, 0.409], [4.238, 0.567, 10.76]], "Si": [[8.373, 0.52, 9.278], [5.426, 5.117, 3.448], [3.214, 3.466, 4.938], [4.539, 3.784, 10.136], [3.101, 9.204, 4.064], [3.819, 4.772, 1.26], [0.921, 8.015, 10.235], [0.123, 3.761, 0.479], [1.967, 10.169, 8.437], [2.904, 0.729, 3.686], [3.718, 1.228, 9.42], [6.934, 9.969, 0.076], [2.653, 7.838, 6.699], [10.279, 10.123, 7.505], [8.537, 10.927, 5.519], [4.925, 3.004, 7.45], [11.049, 7.695, 5.85], [5.789, 8.163, 4.149], [7.197, 7.417, 9.723], [10.274, 2.618, 9.329], [7.413, 10.333, 2.973], [7.066, 8.284, 6.737], [0.66, 1.359, 1.956], [7.733, 2.306, 6.773], [0.394, 8.545, 3.011], [1.329, 6.391, 1.339], [9.3, 2.732, 2.227]]}}, "run_times": ["melt and quench on the learned potential PET-MAD-S 1.6, 2 runs (101 atoms): 6,227 to 6,535 s each on 4 vCPUs (Intel Xeon).", "r²SCAN+rVV10 relaxation in VASP, 6 runs (101 to 104 atoms): 324 to 474 s each on 16 vCPUs (AMD EPYC, Intel Xeon).", "r²SCAN response to a field in VASP, 4 runs (101 to 104 atoms): 1,064 to 2,120 s each on 16 vCPUs (AMD EPYC, Intel Xeon).", "r²SCAN response to a field in VASP (again, by damped steps, as the Born charges had missed their sum rule), 2 runs (101 atoms): 1,670 to 1,953 s each on 16 vCPUs (AMD EPYC).", "r²SCAN+rVV10 force constants in VASP, 4 runs (101 to 104 atoms): 430 to 1,090 s each on 16 vCPUs (AMD EPYC, Intel Xeon).", "r²SCAN+rVV10 elastic constants in VASP, 6 runs (101 to 104 atoms): 887 to 1,551 s each on 16 vCPUs (AMD EPYC, Intel Xeon).", "HSE06 levels in VASP, 4 runs (101 to 104 atoms): 192 to 253 s each on 16 vCPUs (Intel Xeon).", "r²SCAN optical spectrum in VASP, 4 runs (101 to 104 atoms): 637 to 1,212 s each on 16 vCPUs (AMD EPYC).", "melt and quench on the learned potential PET-MAD-S 1.6 (with VASP's single points, to correct its pressure), 4 runs (104 atoms): 5,737 to 8,808 s each on 4 vCPUs (AMD EPYC)."]}